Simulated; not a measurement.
{"formula": "Rb4Ce3SbSe8", "space_group": "R-3m", "property": "relaxed structure and formation energy", "method": {"name": "r²SCAN+rVV10", "program": "dft"}, "notes": ["A learned potential took the relaxation's first steps, and DFT finished it. No distortion of lower symmetry was looked for, except any that an order of spins or orbitals brings, so the crystal may be unstable against one.", "The values with spin–orbit coupling rest on a further run, with no atom moved and the spins started along c. All the others leave it out.", "The hull is built from a list of measured and predicted phases of these elements, in the same method. Most of those were relaxed by a learned potential and then loosely by DFT, which in a few left the potential's cell as it was.", "A label such as Rb1 counts that element's sites, in the structure's order.", "The formation energy is relative to bcc Rb, fcc Ce, rhombohedral Sb and trigonal Se.", "Our list of phases has no other structure of this formula, so none was compared.", "r²SCAN leaves the 4f electron of trivalent Ce at the Fermi level, which can make an insulator a metal. A partly filled 4f shell has several states in r²SCAN, and a calculation can end in one that is up to 0.1 eV per atom above the lowest.", "r²SCAN+rVV10 can choose the wrong magnetic order, or give one to a crystal that really has none.", "The moment on Ce is the spin alone, without the orbital moment, which opposes the spin and is usually larger."], "caution": "Some of these results are doubtful; see the notes after them.", "values": {"formation_energy_eV_per_atom": -1.703, "energy_above_hull_meV_per_atom": 14, "cohesive_energy_eV_per_atom": 4.25, "band_gap_eV": 0.86, "density_g_per_cm3": 4.87, "volume_Å3_per_atom": 32.32, "magnetic_order": "ferrimagnetic", "kind_of_order_is_decided_in_this_method": false, "net_moment_μB_per_formula_unit": 1.0, "formation_energy_with_spin_orbit_eV_per_atom": -1.7, "band_gap_with_spin_orbit_eV": 0.8, "dimensions_of_bonding": 3, "is_polar": false, "nearest_neighbours_Å": {"Sb–Se": 2.93, "Ce–Se": 2.98, "Rb–Se": 3.43}, "neighbours": {"Rb1": "6 Se at 3.48 Å [RbSe₆ octahedron, angles 79 to 101°]", "Rb2": "6 Se at 3.43 Å [RbSe₆ octahedron, angles 77 to 103°]", "Ce": "6 Se (2 at 2.98 and 4 at 2.99 Å) [CeSe₆ octahedron, angles 84 to 96°]", "Sb": "6 Se at 2.93 Å [SbSe₆ octahedron, angles 86 to 94°]", "Se1": "3 Ce at 2.98 Å and 3 Rb at 3.43 Å", "Se2": "1 Sb at 2.93 Å, 2 Ce at 2.99 Å and 3 Rb (2 at 3.43 and 1 at 3.48 Å)"}, "lowest_mixture_of_other_formulas": [{"formula": "RbCeSe2", "space_group": "R-3m", "share_of_atoms": 0.75, "formation_energy_eV_per_atom": -2.017, "structure_is_from": "the Materials Project"}, {"formula": "RbSbSe2", "space_group": "P-1", "share_of_atoms": 0.25, "formation_energy_eV_per_atom": -0.819, "structure_is_from": "the Materials Project"}], "energy_above_that_mixture_meV_per_atom": 14}, "structure": {"cell": {"a": 8.708, "c": 23.624}, "sites": [["Rb", "3a", 0, 0, 0], ["Rb", "9e", 0.5, 0, 0], ["Ce", "9d", 0.5, 0, 0.5], ["Sb", "3b", 0, 0, 0.5], ["Se", "6c", 0, 0, 0.2347], ["Se", "18h", 0.1632, 0.8368, 0.567]], "relaxed_in": "r²SCAN+rVV10", "before_relaxation": {"source": "a calculated one from the Alexandria database", "space_group": "R-3m", "cell": {"a": 8.782, "c": 23.894}, "sites": [["Rb", "3a", 0, 0, 0], ["Rb", "9e", 0.5, 0, 0], ["Ce", "9d", 0.5, 0, 0.5], ["Sb", "3b", 0, 0, 0.5], ["Se", "6c", 0, 0, 0.2334], ["Se", "18h", 0.1643, 0.8357, 0.5659]]}}, "notes_on_the_results": {"notes": ["Through its 6 Se, Ce shares edges with 4 Ce and 2 Sb. Through its 6 Se, Sb shares edges with 6 Ce. That count leaves out Rb.", "The magnetic order is undecided, since the lowest states are too close to rank with confidence.", "Whether the band gap is direct is left open, since the calculated cell is nearly 4 copies of a smaller one, whose bands it folds together.", "Beside the open 4f shell of trivalent Ce, the gap in r²SCAN+rVV10 usually opens at the 4f levels, and one of this size was typically a third of HSE06's in our tests."], "on_the_method": {"known_error": "On compounds with a large volume per atom in our tests, it missed measured formation enthalpies by 0.06 eV per atom and volumes by 1.7% on average. Its competing phases and elements may have used any of our builds. Put on one zero, their energies agreed within 0.13 meV per atom in nine of ten, but about one magnetic run in fifty ended in another state."}}, "run_times": {"relaxation_and_ground_state": ["The learned potential PET-MAD, first guess at the structure, which DFT may not use (16 atoms): 19 s on 4 vCPUs (Intel Xeon).", "r²SCAN+rVV10 single point, 3 runs (16 atoms, spin-polarised): from 91 s (3×3×3 k-mesh, light settings) to 4.8 min (32 k-points, light settings) on 4 vCPUs (Intel Xeon), summing to 10 min.", "r²SCAN+rVV10 single point, 7 runs (spin-polarised): from 96 s (32 atoms, 16 k-points, light settings) to 9.7 min (32 atoms, 54 k-points) on 16 vCPUs (Intel Xeon), summing to 34 min.", "r²SCAN+rVV10 relaxation (16 atoms, 50 k-points, spin-polarised, 5 steps): 3.0 min on 16 vCPUs (Intel Xeon).", "r²SCAN+rVV10 single point (16 atoms, 3×3×3 k-mesh, light settings): 34 s on 4 vCPUs (Intel Xeon).", "r²SCAN+rVV10 single point with band energies, 3 runs (16 atoms, spin-polarised): from 2.6 min (3×3×3 k-mesh, bands at 14 k-points) to 5.5 min (108 k-points, bands at 15 k-points) on 16 vCPUs (Intel Xeon), summing to 13 min.", "r²SCAN+rVV10+SOC single point with band energies (16 atoms, 3×3×3 k-mesh, bands at 14 k-points): 15 min on 16 vCPUs (Intel Xeon).", "Together these used 18 vCPU-hours."]}}